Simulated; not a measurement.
{"what": "the W 4f, Zr 3d and O 1s XPS lines at a defect", "defect": "interstitial H", "place": "in the electrode's outer plane at interface 1", "stack": "orthorhombic Hf₀.₅Zr₀.₅O₂ between W(001) electrodes with 6.0 more O per nm²", "series": ["XPS lines: Interstitial H, in a stack of orthorhombic Hf₀.₅Zr₀.₅O₂ between W(001) electrodes with 6.0 more O per nm², by its depth", "XPS lines: Interstitials at interface 1, in a stack of orthorhombic Hf₀.₅Zr₀.₅O₂ between W(001) electrodes with 6.0 more O per nm², by the element", "XPS lines: Interstitial H at the interface, for orthorhombic Hf₀.₅Zr₀.₅O₂ between electrodes, by the electrode"], "model": "The clean cell has 274 atoms and an area of 133 Å², with sides of 11.4 and 11.7 Å. It repeats the electrode and the oxide with no vacuum, so it's a shorted capacitor with two interfaces, whose outer planes of metal are 18.6 Å apart. The electrode is 6 atomic planes of bcc W(001). It's strained by +3.0% and −1.2% in the plane, to fit the oxide, which has r²SCAN's lattice. The oxide has 8 O atoms beyond its formula for each interface. Its interior is polarised across the layers, from interface 2 towards interface 1, and its planes of Hf and Zr alternate. From interface 1 to 2, its planes of 10 cations have 18, 20, 20, 20, 20, 20 and 18 O atoms before, between and after them. The learned potential PET-MAD annealed its faces from 2200 K, with springs that kept the electrode whole and the layers from mixing. r²SCAN took the lowest of 3 such stacks, tried 14 local disturbances on it (none of the last round lowered it by over 0.06 eV), and relaxed its atoms and period. It is one model, and a real interface has many structures. ", "method": "XPS binding energies by ΔSCF in VASP 6.6.1, with plane waves to 420 eV and PAW potentials, in the meta-GGA r²SCAN, the meta-GGA LAK and the GGA PBEsol, each self-consistent. A binding energy is the total energy with one core electron taken from one atom, less the ground state's, with the atoms held. The valence electrons relax about the hole. The hole is spherical and has no spin, and the other core electrons are frozen, so there are no multiplets, spin–orbit splittings, satellites or widths. The structures were relaxed beforehand in our DFT code's r²SCAN. The runs have the one k-point (¼, ¼, 0), 0.2 eV of Gaussian smearing and no spin. The electron goes to the Fermi level, so the cell stays neutral. The hole's periodic images are removed by this study's own model of a Gaussian charge between grounded plates, with the oxide's calculated optical permittivity. The metal's electrons screen the hole, partly on its own atom, whose gain is counted in the bands within about 1 eV of the Fermi level. Holes are made only in the metal and within about 5.5 Å of it, since in so small a cell a further one and its images can pull the oxide's conduction band down to the Fermi level. The defect has the lowest form that a search found near its site, from starts that were built by rule or proposed by learned potentials. It's named as it was built, and its bonds show what it became. Only a few of the added and near atoms have a hole. Most near ones were picked for a bond to an added atom or for the largest change of their potential in our DFT code, so they aren't typical. The Fermi level sets its charge. Its own images are removed by that model too, with the static permittivity and a charge that is fitted to the far atoms' levels. The PAW files are H, Hf_sv_GW, O, W_sv_GW and Zr_sv. Where mixing didn't settle, a run went on by direct minimisation, and any error from FEXCP is that first try's.", "known_errors": "Against measurements, this study's HSE06 values (r²SCAN's at metals) were off on average by 0.32 eV (28.4%) in 55 shifts of atoms at interfaces or defects (with the right sign in 50 of the 51 of 0.3 eV or more), 0.33 eV (12.1%) in 16 shifts between layers (with the right sign in 16 of the 16 of 0.3 eV or more) and 0.42 eV (42% of a typical shift of 1 eV) in 38 lines counted from another element's or from a metal's Fermi level. Our marks are 25% with nine right signs in ten for each of the first two groups, and 0.5 eV for the third. By those, the first misses. Without GeO₂'s values, whose miss led us to change Ge's PAW file, the first group was 0.29 eV (26.6%) off, and the first misses. 49 more measured values have no calculated one. A measured peak's assignment to a bonding is itself often inferred, and some were measured on another shell, as Ga's and Ge's 3d. Of the shifts in the first two groups, W's 3 were 0.08 eV (22%) off, too small; O's 12 were 0.50 eV (32.1%) off. As a test of the frozen core, HSE06's shifts between gas molecules were set against all-electron ΔSCF in PySCF: W 4f was, in one shift, 0.20 eV (5%) too large; Zr 3d was, in one shift, 0.09 eV (4%) too large; O 1s was, on average over 15 shifts, 0.02 eV (1%) off. The oxide's binding energies include this model's interface dipole, and are probably too high: against 18 measurements, such stacks' barriers for electrons in our DFT code's HSE06 were 0.8 eV off on average (25%) with oxidised interfaces and 1.3 eV (42%) with stoichiometric ones, mostly too low. In r²SCAN, in two stacks on Ru, a 4 × 4 mesh of k-points lowered the metal's line by 0.12 to 0.13 eV, which can be most of a metal atom's shift, and six of the oxide's by up to 0.06 eV (6% of a shift of 1 eV). In four stacks, twice the area moved eight of the oxide's lines by −0.07 to +0.12 eV. It raised most those whose hole draws part of an electron into the oxide, as happens where the barrier is low. ", "notes": ["No value is given where the hole and its periodic images pull an empty level of the oxide down to the Fermi level, and so draw electrons from the metal, which sudden photoemission need not do. That is so in r²SCAN, LAK and PBEsol for Zr212 in the clean stack.", "A hole within 3.5 Å of the metal can take much of an electron from it. Its value is then that of this well-screened state, which lies up to about 1 eV under the poorly screened one, may hold only part of the line's intensity, and doesn't count in a mean line. That is so in r²SCAN, LAK and PBEsol for Zr94 in the clean stack, Zr96 in the clean stack, Zr98 in the clean stack and Zr98 with the defect."], "conventions": "A shift is positive where the binding energy is higher, and counts from a layer's mean line in the clean stack: W 4f from that of the electrode and Zr 3d and O 1s from that of the orthorhombic Hf₀.₅Zr₀.₅O₂. A mean line is that of the layer's regular inner atoms, with their mean initial state and the mean screening of up to three of them. In the oxide they are those 3 to 5.5 Å from the metal, which screens them more than it would a thick film, and so unevenly that this zero is uncertain by a few tenths of an eV. A shift's initial-state part is that of the core's Kohn–Sham level in the ground state, and its final-state part is the rest, which comes from how the hole is screened. Each binding energy is calculated as a difference from the same line in a gas, and put on an absolute scale by the measured W 4f₇/₂ at 37.92 eV in W(CO)₆ (as given in Chen, Lawrence Berkeley Laboratory preprint LBL-11443, 1980) and O 1s at 539.9 eV in H₂O (as given in Huang, J. Chem. Theory Comput., 20, 7990, 2024). A shift uses no measured value. Bader charges are our DFT code's, in r²SCAN, without the hole. Atoms keep their numbers in the clean stack. A depth counts from the plane that divides two layers, which an interface's own atoms can lie on either side of. Added atoms follow the last. A change is an atom's binding energy with the defect, less its own in the clean stack. Places in Å count from the defect's centre, with z across the layers.", "mean_lines_of_the_clean_stack": [{"line": "W 4f", "layer": "electrode", "inner_atoms": 26, "of_which_a_hole_counts_in_the_mean": 1, "shift_eV": "the zero", "W 4f₇/₂ binding energy from the Fermi level, eV": {"r²SCAN": 30.98, "LAK": 31.03, "PBEsol": 31.05}, "standard_deviation_of_their_initial_state_shifts_in_PBEsol_eV": 0.02}, {"line": "Zr 3d", "layer": "orthorhombic Hf₀.₅Zr₀.₅O₂", "inner_atoms": 5, "of_which_a_hole_counts_in_the_mean": 0, "shift_eV": "the zero", "standard_deviation_of_their_initial_state_shifts_in_PBEsol_eV": 0.2}, {"line": "O 1s", "layer": "orthorhombic Hf₀.₅Zr₀.₅O₂", "inner_atoms": 40, "of_which_a_hole_counts_in_the_mean": 3, "shift_eV": "the zero", "O 1s binding energy from the Fermi level, eV": {"r²SCAN": 530.7, "LAK": 530.65, "PBEsol": 530.83}, "standard_deviation_of_their_initial_state_shifts_in_PBEsol_eV": 0.27, "part of the line that is screening by the other layers, in the continuum model, eV": -0.27}], "the_same_atoms_in_the_clean_stack": [{"atom": "W78", "place": "in the electrode's outer plane at interface 1", "bonds_angstrom": {"O88": 2.084, "O80": 2.117, "W64": 2.624, "W65": 2.744, "W63": 2.879, "W58": 2.953, "W76": 2.961, "W74": 3.214, "W52": 3.227, "W69": 3.432}, "bader_charge": 0.66, "W 4f shift, eV": {"r²SCAN": 0.34, "LAK": 0.36, "PBEsol": 0.32}, "parts_of_PBEsol's_shift_eV": {"initial_state": 0.56, "final_state": -0.24}, "W 4f₇/₂ binding energy from the Fermi level, eV": {"r²SCAN": 31.33, "LAK": 31.39, "PBEsol": 31.37}}, {"atom": "Zr98", "place": "2.7 Å into the orthorhombic Hf₀.₅Zr₀.₅O₂ from the electrode's outer plane at interface 1", "bonds_angstrom": {"O80": 2.088, "O261": 2.117, "O87": 2.133, "O88": 2.195, "O118": 2.2, "O107": 2.231, "O103": 2.247}, "bader_charge": 2.61, "Zr 3d binding energy from the Fermi level, less that of gaseous ZrF₄ from the vacuum, eV": {"r²SCAN": -9.59, "LAK": -9.49, "PBEsol": -9.52}, "its_gain_of_electrons_with_the_hole_in_r²SCAN": 0.67}, {"atom": "O88", "place": "1.5 Å outside the electrode's outer plane at interface 1", "bonds_angstrom": {"W70": 2.037, "W78": 2.084, "Zr93": 2.156, "Zr98": 2.195}, "bader_charge": -1.27, "O 1s shift, eV": {"r²SCAN": 0.28, "LAK": 0.2, "PBEsol": 0.39}, "parts_of_PBEsol's_shift_eV": {"initial_state": 0.92, "final_state": -0.53}, "O 1s binding energy from the Fermi level, eV": {"r²SCAN": 530.98, "LAK": 530.85, "PBEsol": 531.23}}], "with_the_defect": [{"place": "0.4 Å outside the electrode's outer plane at interface 1", "new_bonds_angstrom": {"W64–H275": 2.0, "W76–H275": 1.89, "W78–H275": 1.86, "Zr98–H275": 2.38}, "atoms_with_a_hole": [{"atom": "W78", "which": "bonded to the added H", "place": "in the electrode's outer plane at interface 1", "bonds_angstrom": {"H275": 1.861, "O80": 2.164, "O88": 2.172, "W65": 2.656, "W58": 2.852, "W63": 2.89, "W74": 3.092, "W52": 3.178, "W69": 3.411}, "bader_charge": 0.72, "W 4f shift, eV": {"r²SCAN": 0.3, "LAK": 0.3, "PBEsol": 0.3}, "parts_of_PBEsol's_shift_eV": {"initial_state": 0.47, "final_state": -0.17}, "W 4f₇/₂ binding energy from the Fermi level, eV": {"r²SCAN": 31.29, "LAK": 31.33, "PBEsol": 31.35}, "change_eV": {"r²SCAN": -0.04, "LAK": -0.06, "PBEsol": -0.02}, "parts_of_PBEsol's_change_eV": {"initial_state": -0.09, "final_state": 0.07}}, {"atom": "Zr98", "which": "bonded to the added H", "place": "2.7 Å into the orthorhombic Hf₀.₅Zr₀.₅O₂ from the electrode's outer plane at interface 1", "bonds_angstrom": {"O80": 2.081, "O261": 2.12, "O87": 2.149, "O88": 2.201, "O118": 2.203, "O107": 2.225, "O103": 2.252, "H275": 2.383}, "bader_charge": 2.65, "Zr 3d binding energy from the Fermi level, less that of gaseous ZrF₄ from the vacuum, eV": {"r²SCAN": -9.32, "LAK": -9.19, "PBEsol": -9.31}, "its_gain_of_electrons_with_the_hole_in_r²SCAN": 0.69, "change_eV": {"r²SCAN": 0.27, "LAK": 0.3, "PBEsol": 0.21}, "parts_of_PBEsol's_change_eV": {"initial_state": 0.15, "final_state": 0.06}}, {"atom": "O88", "which": "2.4 Å from the defect's centre", "place": "1.5 Å outside the electrode's outer plane at interface 1", "bonds_angstrom": {"W70": 2.028, "Zr93": 2.128, "W78": 2.172, "Zr98": 2.201}, "bader_charge": -1.27, "O 1s shift, eV": {"r²SCAN": 0.11, "LAK": 0.03, "PBEsol": 0.25}, "parts_of_PBEsol's_shift_eV": {"initial_state": 0.77, "final_state": -0.52}, "O 1s binding energy from the Fermi level, eV": {"r²SCAN": 530.82, "LAK": 530.68, "PBEsol": 531.08}, "change_eV": {"r²SCAN": -0.17, "LAK": -0.17, "PBEsol": -0.15}, "parts_of_PBEsol's_change_eV": {"initial_state": -0.15, "final_state": 0.0}}], "near_atoms_angstrom": {"H275": [0.0, 0.0, 0.0], "W78": [-0.4, -1.79, -0.3], "W76": [1.65, 0.85, -0.38], "W64": [-0.55, 0.34, -1.89], "O261": [-1.13, 1.65, 1.26], "Zr98": [-0.36, 0.01, 2.35], "O87": [1.47, 0.9, 1.66], "O88": [-1.86, -1.01, 1.11], "O80": [0.31, -1.86, 1.75], "W77": [-0.87, 2.69, -0.44], "W70": [-2.93, -0.17, -0.4], "W63": [1.99, -1.47, -1.89], "W61": [1.35, 3.02, -1.89], "W65": [-2.43, -2.39, -1.9], "W50": [1.65, 0.78, -3.52], "W52": [-0.22, -1.93, -3.47], "O260": [3.84, -0.69, 1.33]}, "PBEsol's initial-state changes of the near atoms' lines, with no hole, eV": {"W78 4f": -0.09, "W76 4f": -0.1, "W64 4f": 0.23, "O261 1s": -0.02, "Zr98 3d": 0.15, "O87 1s": -0.06, "O88 1s": -0.15, "O80 1s": -0.02, "W77 4f": -0.05, "W70 4f": 0.0, "W63 4f": 0.03, "W61 4f": -0.05, "W65 4f": -0.02, "W50 4f": -0.01, "W52 4f": 0.0, "O260 1s": -0.01}}], "agreement_of_the_functionals_on_the_changes": {"margin": 0.1, "all methods": {"on_each_atom's_sign": {"agree": 2, "disagree": 0, "too_close_to_tell": 1}, "on_each_pair's_order": {"agree": 3, "disagree": 0}}, "LAK against r²SCAN": {"on_each_atom's_sign": {"agree": 2, "disagree": 0, "too_close_to_tell": 1}, "on_each_pair's_order": {"agree": 3, "disagree": 0}, "mean_difference": 0.00333, "mean_absolute_difference_as_percent_of_the_mean_size": 10.4, "mean_absolute_difference_in_changes_between_atoms_as_percent_of_their_mean_size": 11.4}, "PBEsol against r²SCAN": {"on_each_atom's_sign": {"agree": 2, "disagree": 0, "too_close_to_tell": 1}, "on_each_pair's_order": {"agree": 3, "disagree": 0}, "mean_difference": -0.00667, "mean_absolute_difference_as_percent_of_the_mean_size": 20.8, "mean_absolute_difference_in_changes_between_atoms_as_percent_of_their_mean_size": 18.2}}, "median minutes for one hole on 32 CPUs, with each functional starting from the last one's orbitals": {"PBEsol": 14.2, "r²SCAN": 13.4, "LAK": 14.9}, "run_times": ["single points of the ground state in VASP, in PBEsol, then r²SCAN, then LAK, 2 runs (274 to 275 atoms): 2,068 to 2,642 s each on 32 vCPUs (AMD EPYC).", "single points with a core hole in VASP, in PBEsol, then r²SCAN, then LAK, 13 runs (274 to 275 atoms): 1,632 to 7,012 s each on 32 vCPUs (AMD EPYC, Intel Xeon)."]}